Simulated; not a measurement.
{"material": "amorphous B₀.₈Si₀.₂O₁.₆ on SiGe", "family": "amorphous insulators on silicon, germanium and other cubic channels", "design": {"channel": "SiGe", "host": "B", "guest": "Si", "share": 0.2, "nitrogen": 0}, "what": "one cell of amorphous B₀.₈Si₀.₂O₁.₆", "formula": "B40O80Si10", "method": "Quenched from the melt with the learned potential PET-MAD, which also gave the vibrations, and relaxed with its cell in r²SCAN (our DFT code). The gap with vibrations is from one snapshot, so its difference from the gap at rest is noisy. A gap is at Γ. It passes over one filled level for every 20 anions, and up to as many empty ones that are spread over fewer than ten atoms. The optical permittivity is from r²SCAN in VASP.", "check_against_measurements": {"summary": "This method failed its check, against internal photoemission from one group on 12 channels and photoemission from seven groups on silicon. Between channels, a change in the insulator's conduction edge over the channel's valence edge was 0.68 eV off (root mean square), where 0.5 was allowed and predicting no change gives 0.70. A change of insulator was 0.69 eV off for electrons, against 0.64, and 0.87 for holes, against 0.92. Without silica, both were about twice as far off as predicting no change. Against internal photoemission, the conduction edges of insulators other than silica lay 0.5 eV too low on silicon, on average, and 0.5 eV too high on germanium. Barriers for holes were 0.7 eV too high on average, and Al₂O₃'s and HfO₂'s on silicon 0.9 to 2.3 eV too high. Nine of the alloy channels weren't compared, SiGe among them. The channel's gap, which the barrier for electrons subtracts, is unchecked, as are the density, the permittivity and the bonds.", "properties": {}}, "caveats": ["By our own rule, a cell is partly crystallised if its cations' strongest Bragg peak is over half a perfect crystal's. Glassy ones have 0.15 to 0.4 of it, and some lie between.", "The hybrid's gaps of these glasses can miss those of real films by about 2 eV either way. Silica's is 9.9 eV against a measured 8.9 (Afanas'ev and Stesmans, 2000)."], "quench_ps": 13.8, "partly_crystallised": false, "density_g_cm3": 1.654, "optical_permittivity_zz": 1.921, "gap_ev": {"r2scan": 5.837, "hse06": 6.869, "dielectric_dependent_pbe0": 10.328, "dielectric_dependent_pbe0_with_vibrations": 9.769}, "cations": {"B": {"anions_around": 3.0, "median_bond_angstrom": 1.367}, "Si": {"anions_around": 4.0, "median_bond_angstrom": 1.614}}, "largest_force_left_ev_angstrom": 0.133, "structure_from_learned_potential": {"lattice_angstrom": [[12.592, 0.0, 0.0], [0.0, 12.592, 0.0], [0.0, 0.0, 12.592]], "sites_fractional": [["O", 0.111, 0.7094, 0.7298], ["O", 0.676, 0.4039, 0.0432], ["O", 0.0502, 0.2806, 0.866], ["B", 0.8544, 0.6491, 0.7824], ["B", 0.501, 0.1315, 0.5792], ["B", 0.6718, 0.6337, 0.1352], ["O", 0.6264, 0.5196, 0.6842], ["O", 0.6362, 0.3407, 0.4592], ["Si", 0.5553, 0.6279, 0.6809], ["O", 0.86, 0.4246, 0.0446], ["O", 0.0319, 0.113, 0.3554], ["B", 0.3799, 0.5425, 0.8957], ["O", 0.8437, 0.9351, 0.8438], ["O", 0.8819, 0.8444, 0.2725], ["Si", 0.7755, 0.92, 0.2651], ["O", 0.7513, 0.5602, 0.1185], ["O", 0.7045, 0.2434, 0.9486], ["O", 0.9875, 0.8489, 0.7637], ["B", 0.0145, 0.2149, 0.3249], ["O", 0.1498, 0.3519, 0.6905], ["O", 0.2089, 0.1602, 0.2113], ["O", 0.2645, 0.9706, 0.5584], ["B", 0.3222, 0.3766, 0.9782], ["O", 0.3904, 0.1401, 0.7917], ["O", 0.8362, 0.0534, 0.0203], ["Si", 0.1027, 0.237, 0.7586], ["O", 0.7992, 0.3238, 0.3183], ["B", 0.9494, 0.4809, 0.0232], ["O", 0.9398, 0.6227, 0.719], ["O", 0.7288, 0.9405, 0.3809], ["B", 0.9495, 0.1713, 0.6047], ["O", 0.6657, 0.4056, 0.8571], ["B", 0.3699, 0.5219, 0.6872], ["B", 0.6819, 0.3495, 0.9484], ["Si", 0.729, 0.4034, 0.3987], ["Si", 0.9675, 0.8409, 0.1773], ["O", 0.9435, 0.5862, 0.005], ["B", 0.3092, 0.1973, 0.7576], ["B", 0.8805, 0.3389, 0.3912], ["O", 0.2896, 0.7803, 0.2252], ["B", 0.9866, 0.6828, 0.0261], ["B", 0.0223, 0.0616, 0.4519], ["B", 0.7613, 0.4655, 0.0704], ["O", 0.393, 0.6464, 0.9183], ["B", 0.8714, 0.3426, 0.6546], ["O", 0.1271, 0.2372, 0.0602], ["O", 0.9632, 0.9552, 0.1154], ["O", 0.2478, 0.0502, 0.3596], ["B", 0.0652, 0.4339, 0.6758], ["O", 0.0763, 0.7108, 0.9725], ["O", 0.6927, 0.5126, 0.3438], ["O", 0.552, 0.1909, 0.8605], ["O", 0.0307, 0.1728, 0.6786], ["B", 0.8884, 0.8442, 0.8082], ["O", 0.4943, 0.0038, 0.0424], ["B", 0.4826, 0.0912, 0.0819], ["Si", 0.1091, 0.3281, 0.973], ["B", 0.4519, 0.7113, 0.8512], ["Si", 0.7164, 0.4726, 0.7607], ["B", 0.4966, 0.1613, 0.774], ["B", 0.2641, 0.3691, 0.6716], ["B", 0.4813, 0.8063, 0.4317], ["O", 0.0865, 0.8179, 0.215], ["O", 0.0988, 0.5337, 0.6774], ["O", 0.3609, 0.2869, 0.0258], ["B", 0.1446, 0.7966, 0.9593], ["O", 0.7836, 0.3886, 0.6907], ["O", 0.4312, 0.3583, 0.1826], ["O", 0.7093, 0.8854, 0.9954], ["O", 0.7861, 0.5696, 0.8086], ["O", 0.5726, 0.8378, 0.3809], ["B", 0.6885, 0.8242, 0.0829], ["O", 0.9697, 0.3914, 0.6699], ["O", 0.8682, 0.2419, 0.6139], ["O", 0.5458, 0.8697, 0.7036], ["O", 0.438, 0.5861, 0.6373], ["B", 0.4483, 0.8733, 0.7463], ["B", 0.3115, 0.794, 0.3312], ["O", 0.0443, 0.4286, 0.0155], ["O", 0.4931, 0.2897, 0.3451], ["O", 0.8362, 0.7488, 0.8199], ["O", 0.5147, 0.4737, 0.2998], ["O", 0.4288, 0.0537, 0.5653], ["B", 0.6502, 0.8889, 0.4392], ["O", 0.469, 0.8211, 0.5366], ["O", 0.8428, 0.4117, 0.4668], ["B", 0.5542, 0.2729, 0.434], ["O", 0.3677, 0.9348, 0.7062], ["B", 0.6515, 0.1656, 0.8948], ["O", 0.4756, 0.1826, 0.1316], ["O", 0.9334, 0.7481, 0.0939], ["B", 0.0815, 0.8003, 0.7836], ["O", 0.2041, 0.8351, 0.0395], ["O", 0.6016, 0.6177, 0.2161], ["O", 0.5332, 0.1855, 0.4913], ["Si", 0.2012, 0.8515, 0.1664], ["O", 0.694, 0.8631, 0.1839], ["B", 0.5698, 0.8271, 0.5997], ["O", 0.0839, 0.975, 0.468], ["O", 0.8155, 0.0301, 0.2072], ["B", 0.1259, 0.2116, 0.1654], ["O", 0.3278, 0.2869, 0.695], ["O", 0.1491, 0.8386, 0.8598], ["B", 0.8726, 0.0169, 0.115], ["O", 0.2198, 0.9771, 0.1863], ["O", 0.6664, 0.719, 0.0689], ["O", 0.6886, 0.066, 0.8794], ["O", 0.6086, 0.7154, 0.6085], ["O", 0.3784, 0.4681, 0.9752], ["O", 0.3639, 0.5038, 0.7944], ["O", 0.9519, 0.0992, 0.5258], ["O", 0.5411, 0.161, 0.6764], ["O", 0.4184, 0.811, 0.8327], ["B", 0.4224, 0.277, 0.1137], ["B", 0.2245, 0.0607, 0.254], ["O", 0.4048, 0.7604, 0.3685], ["B", 0.0464, 0.6264, 0.7085], ["B", 0.3593, 0.9824, 0.6103], ["O", 0.2983, 0.4596, 0.6286], ["B", 0.4822, 0.3734, 0.2773], ["O", 0.975, 0.2893, 0.3952], ["O", 0.2356, 0.8437, 0.3941], ["O", 0.6505, 0.8902, 0.5454], ["Si", 0.2108, 0.9585, 0.444], ["O", 0.2078, 0.1704, 0.7834], ["O", 0.0413, 0.2463, 0.2251], ["Si", 0.7677, 0.9828, 0.9361], ["O", 0.2238, 0.3707, 0.9312], ["B", 0.6024, 0.5354, 0.286], ["O", 0.5374, 0.6643, 0.8034]]}, "structure_after_r2scan": {"lattice_angstrom": [[13.607, 0.324, -0.051], [0.324, 12.399, -0.265], [-0.051, -0.265, 11.876]], "sites_fractional": [["O", 0.0681, 0.7163, 0.7084], ["O", 0.6779, 0.4408, 0.0335], ["O", 0.0517, 0.3037, 0.8408], ["B", 0.8469, 0.6384, 0.7885], ["B", 0.513, 0.1414, 0.6051], ["B", 0.6521, 0.653, 0.1501], ["O", 0.6352, 0.4871, 0.6825], ["O", 0.6526, 0.3058, 0.4218], ["Si", 0.5539, 0.5873, 0.6704], ["O", 0.8477, 0.4554, 0.0469], ["O", 0.0411, 0.0682, 0.3343], ["B", 0.37, 0.5436, 0.9015], ["O", 0.8071, 0.9313, 0.8493], ["O", 0.9274, 0.8515, 0.3147], ["Si", 0.8178, 0.9108, 0.2971], ["O", 0.7393, 0.6017, 0.1137], ["O", 0.6649, 0.2563, 0.9876], ["O", 0.9485, 0.8574, 0.7595], ["B", 0.0015, 0.1611, 0.2928], ["O", 0.1511, 0.3519, 0.6631], ["O", 0.183, 0.1893, 0.2146], ["O", 0.2963, 0.012, 0.5606], ["B", 0.2864, 0.3989, 0.9978], ["O", 0.3764, 0.1559, 0.817], ["O", 0.8337, 0.0457, 0.0375], ["Si", 0.1098, 0.2422, 0.7382], ["O", 0.8025, 0.2817, 0.2725], ["B", 0.9349, 0.496, 0.0232], ["O", 0.9305, 0.6013, 0.7306], ["O", 0.762, 0.9223, 0.4143], ["B", 0.9661, 0.155, 0.5912], ["O", 0.7097, 0.3717, 0.8463], ["B", 0.3713, 0.5013, 0.6807], ["B", 0.6848, 0.3559, 0.9549], ["Si", 0.7343, 0.3649, 0.3568], ["Si", 0.995, 0.8375, 0.2035], ["O", 0.9434, 0.5991, 0.9916], ["B", 0.3021, 0.2058, 0.7634], ["B", 0.8753, 0.2971, 0.3529], ["O", 0.3019, 0.8159, 0.1955], ["B", 0.9926, 0.6856, 0.0332], ["B", 0.0438, 0.038, 0.4452], ["B", 0.7547, 0.5021, 0.0647], ["O", 0.3982, 0.6452, 0.9231], ["B", 0.8906, 0.3357, 0.6288], ["O", 0.1124, 0.2399, 0.0391], ["O", 0.9578, 0.9301, 0.1155], ["O", 0.2503, 0.0788, 0.3559], ["B", 0.0636, 0.4308, 0.6442], ["O", 0.0493, 0.7347, 0.959], ["O", 0.6944, 0.4737, 0.3], ["O", 0.5231, 0.1793, 0.9147], ["O", 0.0513, 0.1671, 0.6541], ["B", 0.8603, 0.8429, 0.8101], ["O", 0.5811, 0.095, 0.1568], ["B", 0.4979, 0.1358, 0.1542], ["Si", 0.0941, 0.3432, 0.9653], ["B", 0.455, 0.6976, 0.8481], ["Si", 0.7337, 0.4561, 0.7518], ["B", 0.477, 0.166, 0.8143], ["B", 0.2568, 0.3693, 0.6575], ["B", 0.5105, 0.8411, 0.3934], ["O", 0.1101, 0.8455, 0.2305], ["O", 0.0828, 0.534, 0.6586], ["O", 0.3111, 0.3117, 0.0602], ["B", 0.1144, 0.8153, 0.944], ["O", 0.814, 0.396, 0.6687], ["O", 0.4087, 0.3675, 0.2147], ["O", 0.6984, 0.8979, 0.027], ["O", 0.7791, 0.5642, 0.8093], ["O", 0.5998, 0.8799, 0.3645], ["B", 0.6968, 0.8326, 0.1153], ["O", 0.9835, 0.3796, 0.6184], ["O", 0.8875, 0.2265, 0.6069], ["O", 0.5486, 0.8335, 0.6888], ["O", 0.45, 0.5327, 0.6265], ["B", 0.4618, 0.8567, 0.7364], ["B", 0.3438, 0.8394, 0.2992], ["O", 0.0181, 0.429, 0.0242], ["O", 0.4823, 0.2921, 0.3777], ["O", 0.826, 0.7423, 0.8249], ["O", 0.5218, 0.4663, 0.3187], ["O", 0.4598, 0.0576, 0.5684], ["B", 0.6746, 0.8774, 0.4438], ["O", 0.4931, 0.8084, 0.4971], ["O", 0.8383, 0.3759, 0.4316], ["B", 0.5633, 0.2667, 0.444], ["O", 0.3945, 0.9349, 0.7003], ["B", 0.6228, 0.1687, 0.9384], ["O", 0.4094, 0.1814, 0.1491], ["O", 0.9791, 0.7196, 0.1421], ["B", 0.0399, 0.81, 0.7685], ["O", 0.1802, 0.8475, 0.0228], ["O", 0.5876, 0.605, 0.2176], ["O", 0.5583, 0.2019, 0.5307], ["Si", 0.2018, 0.8768, 0.1539], ["O", 0.763, 0.8367, 0.203], ["B", 0.575, 0.7877, 0.578], ["O", 0.1241, 0.9805, 0.4807], ["O", 0.8389, 0.0237, 0.236], ["B", 0.1034, 0.2014, 0.143], ["O", 0.3185, 0.2881, 0.6915], ["O", 0.1091, 0.8558, 0.8394], ["B", 0.8781, 0.0035, 0.1295], ["O", 0.2115, 0.0063, 0.1694], ["O", 0.6298, 0.7541, 0.1161], ["O", 0.6719, 0.074, 0.9129], ["O", 0.5906, 0.669, 0.5837], ["O", 0.3482, 0.4801, 0.9887], ["O", 0.359, 0.4988, 0.7945], ["O", 0.966, 0.0723, 0.5131], ["O", 0.5277, 0.1684, 0.717], ["O", 0.4295, 0.8018, 0.8279], ["B", 0.3771, 0.2894, 0.1426], ["B", 0.2148, 0.0888, 0.2487], ["O", 0.4421, 0.8364, 0.3072], ["B", 0.0228, 0.6222, 0.6996], ["B", 0.3873, 0.9972, 0.6102], ["O", 0.2904, 0.4599, 0.6199], ["B", 0.4725, 0.3745, 0.3046], ["O", 0.9622, 0.2418, 0.3637], ["O", 0.2821, 0.8712, 0.3881], ["O", 0.6662, 0.8334, 0.5433], ["Si", 0.2399, 0.9835, 0.4452], ["O", 0.2075, 0.18, 0.7816], ["O", 0.0121, 0.1791, 0.1804], ["Si", 0.7524, 0.9871, 0.9584], ["O", 0.1969, 0.4005, 0.9425], ["B", 0.6006, 0.5152, 0.2777], ["O", 0.5297, 0.6366, 0.7966]]}, "run_times": ["r²SCAN and HSE06 on the channel's crystal in our DFT code (8 atoms): 40 s on 16 vCPUs (AMD EPYC).", "melt, quench and vibrations of the glass with PET-MAD, 6 runs (130 atoms): 3,027 to 3,882 s each on 4 vCPUs (AMD EPYC).", "r²SCAN relaxation of the glass in our DFT code, 6 runs (130 atoms): 197 to 810 s each on 16 vCPUs (AMD EPYC, Intel Xeon).", "levels of the glass in our DFT code, once with HSE06 and twice with dielectric-dependent PBE0, 6 runs (130 atoms): 247 to 446 s each on 16 vCPUs (AMD EPYC).", "melt and quench of the insulator on the channel with PET-MAD, 10 runs (247 atoms): 593 to 1,406 s each on 16 vCPUs (AMD EPYC, Intel Xeon).", "r²SCAN relaxation of the stack in our DFT code, 10 runs (247 atoms): 156 to 352 s each on 16 vCPUs (AMD EPYC, Intel Xeon)."]}